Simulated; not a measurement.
{"step": "H in the O vacancy → the vacancy + H on a nearby anion, in a cell of charge +1", "site": "a vacancy of O", "place": "1.6 Å into the amorphous HfO₂ from interface 2, monolayer MoS₂ over amorphous HfO₂", "stack": "amorphous HfO₂ on monolayer MoS₂", "series": ["the reactions of one O vacancy (at O149, a vacancy of O) in a stack of amorphous HfO₂ on monolayer MoS₂, by the reagent", "H in the O vacancy → the vacancy + H on a nearby anion, in a cell of charge +1, at the vacancy that O149 leaves in a stack of amorphous HfO₂ on monolayer MoS₂, and in stacks of the same bonding, by the sheet's metal"], "model": "The clean cell has 198 atoms and is 12.7 × 11.0 Å in the plane. It repeats 6 Å of monolayer MoS₂ and 13 Å of amorphous HfO₂, with no vacuum. The periodic stack alternates unstrained monolayer MoS₂ with amorphous HfO₂, whose outermost O atoms are 11 Å apart, across van der Waals gaps. One S atom has a weak bond of 2.9 Å to an exposed Hf. The oxide's faces have 2.9 hydroxyl groups per nm². The oxide was melted and quenched alone, between flat walls, on the learned potential NEP89, and then annealed on the learned potential PET-MAD, while a restraint kept the film from polarising along the normal. This one was chosen from 8 that r²SCAN+rVV10 relaxed, by their energies, gaps, built-in fields and odd coordinations. r²SCAN+rVV10 aged it by keeping whichever of 252 local disturbances lowered it without ordering the glass further, and relaxed its atoms and its period. It is one model of many possible local structures.", "method": "Plane-wave PAW DFT in our DFT code, with waves that fade out about a cutoff of 510 eV and end at 561, the one k-point (¼, ¼, ¼) and 0.01 eV of Gaussian smearing. A model of springs sketched routes for this step, with its possible partners and the sides from which they meet. A learned potential followed those, and proposed 4 routes. The meta-GGA r²SCAN took a single point at each one's top, and relaxed the ends of the lowest 2, with all atoms free in a fixed lattice. It ran a climbing-image nudged elastic band of five inner images on 1 of them. The values in the screened hybrid HSE06 and the double range-separated hybrid HISS are single points on r²SCAN's structures. In this stack r²SCAN has rVV10 and HSE06 has D3(BJ), and the others have no dispersion. A charge's periodic images are removed by this study's own solution of Komsa and Pasquarello's model for layered dielectrics. A band edge is the bulk's in the same functional, lined up by the potential in its layer. In the model that corrects for periodic images, the sheet has its bulk crystal's permittivities over one layer's spacing, and a further 0.6 Å of vacuum, with smoothed edges, parts it from the insulator on each side. That width was fitted to the far atoms' potentials in 58 charged states of such stacks with glasses, and in five with h-BN. Every functional's start, top and end were solved with a search for lower electronic states. This is one step at one site of one model, and another mechanism can be lower. The energies have no vibrations, tunnelling or temperature.", "known_errors": "Against 10 measured activation energies of H₂'s reaction with dangling bonds and of the H's loss, with zero-point terms, HSE06 was 0.35 eV off on average (16% of their size). That missed our marks, but beat predicting no change between like cases. The others' mean misses were: HISS 0.36 eV (17%), r²SCAN 0.39 eV (18%). At the Si and Ge of a channel, its barriers counted from H₂ in the gas were on average 0.33 eV too low (21%), and its energies to free an H atom 0.48 eV too high (18%). Some of the measured barriers count from H₂ dissolved in the oxide, which could move that first error by 0.1 eV (6%) either way. Those are all in Si, SiGe, SiC or SiO₂, and no other material's, passivant's or step's energy was checked. In 162 cases drawn at random, a wider search from another seed found a top over 0.1 eV lower in r²SCAN for 11, by up to 1.05 eV (65% of its barrier). In 124 cases, VASP's r²SCAN barrier on the same structures differed by 0.01 eV on average (0.9%).", "notes": ["In r²SCAN O165 has left its own site at the end, and lies 0.5 Å from the vacancy's. So the vacancy has moved, and the energies that use the end include that move.", "In r²SCAN an atom over 5 Å away moves by over 0.4 Å between the ends, so the energies may include a change in the stack itself.", "The hybrids' values are single points on r²SCAN's path.", "In HSE06, HISS and r²SCAN the top has an electron in the stack's own bands, or on atoms further from the site. Its energy then may depend on this thin cell, so no barrier or reaction energy uses it.", "In HSE06 and HISS the end has an electron in the stack's own bands, or on atoms further from the site. Its energy then may depend on this thin cell, so no barrier or reaction energy uses it.", "In r²SCAN the end has two electrons in the stack's own bands, or on atoms further from the site. Its energy then may depend on this thin cell, so no barrier or reaction energy uses it."], "conventions": "The reaction energy is the end's less the start's. Each is this route's own local minimum, with the reactants or the products side by side, and their lowest form can lie well under it. Atoms keep their numbers in the clean stack, but for added ones and the site's own H, which follow those, and z runs across the layers. Each near atom is given in one periodic image, so a bond may cross the cell's edge. An IAO charge is an atom's charge in our DFT code's intrinsic atomic orbitals. This thin cell's gap is wider than the bulk's, so it can hold a carrier on atoms that it would leave in a thick layer.", "bonds_in_r²SCAN": {"broken": ["Hf49–O189", "Hf61–O165", "Hf66–H199", "Hf76–O147", "Hf82–O136", "Hf90–H199"], "formed": ["Hf66–O165", "Hf90–O147", "O146–H199"]}, "paths": {"r²SCAN": {"distance_along_it_angstrom": [0.0, 1.39, 2.79, 4.12, 5.76, 7.35, 8.71], "uncorrected_energy_eV": [0.0, 0.13, 2.49, 1.32, 1.17, 0.86, 0.81], "lengths_angstrom": {"Hf49–O189": [2.69, 2.54, 2.5, 2.44, 2.51, 2.57, 3.03], "Hf61–O165": [2.42, 2.36, 2.28, 2.35, 3.34, 3.71, 3.85], "Hf66–O165": [3.64, 3.67, 3.79, 3.84, 3.34, 2.51, 2.3], "Hf66–H199": [2.09, 2.1, 2.27, 2.81, 2.74, 2.73, 2.74], "Hf68–H199": [3.18, 3.18, 2.77, 2.86, 2.77, 2.79, 2.86], "Hf76–O147": [2.18, 2.16, 2.13, 2.14, 2.46, 3.18, 3.45], "Hf82–O136": [2.2, 2.15, 2.12, 2.13, 2.24, 2.47, 3.15], "Hf90–O147": [3.09, 3.16, 3.18, 3.03, 2.66, 2.38, 2.24], "Hf90–H199": [2.03, 2.02, 2.49, 3.67, 4.17, 4.5, 4.56], "O146–H199": [2.64, 2.62, 1.26, 0.97, 0.97, 0.98, 0.97]}}}, "hydrogen's_vibrations_in_r²SCAN": {"moving_atoms_with_all_others_held": ["H199"], "harmonic_modes_per_cm": {"start": [790, 1098, 1273], "top": ["1388i", 854, 994], "end": [579, 927, 3508]}, "zero_point_energy_to_add_eV": {"barrier": {"H": -0.081, "D": -0.058}, "reverse_barrier": {"H": -0.196, "D": -0.139}, "reaction_energy": {"H": 0.115, "D": 0.081}}}, "electrons_in_HSE06": {"gap of monolayer MoS₂, eV": 2.12, "start": {"iao_charges": {"H199": -0.32, "Hf90": 1.46, "Hf66": 1.45, "Hf68": 1.5, "O146": -0.79}}, "top": {"iao_charges": {"H199": 0.12, "Hf90": 1.42, "Hf66": 1.45, "Hf68": 1.52, "O146": -0.75}, "hirshfeld_spins": {"Hf90": -0.27, "O146": -0.2, "H199": -0.19, "Mo29": 0.13}}, "end": {"iao_charges": {"H199": 0.39, "Hf90": 1.57, "Hf66": 1.54, "Hf68": 1.56, "O146": -0.79}, "hirshfeld_spins": {"Mo29": 0.46, "Mo32": -0.22, "Mo48": 0.17}}}, "ends_in_r²SCAN": {"start": [{"atom": "H199", "bonds_angstrom": {"Hf90": 2.034, "Hf66": 2.093}, "bond_angles_degrees": [108.5]}, {"atom": "Hf90", "bonds_angstrom": {"O165": 2.008, "O140": 2.016, "H199": 2.034, "O123": 2.066, "O133": 2.086, "O158": 2.136}}, {"atom": "Hf66", "bonds_angstrom": {"O135": 2.043, "O146": 2.081, "O119": 2.086, "H199": 2.093, "O154": 2.149, "O133": 2.182, "O184": 2.287}}, {"atom": "Hf68", "bonds_angstrom": {"O165": 2.002, "O125": 2.027, "O177": 2.095, "O146": 2.114, "O103": 2.128, "O184": 2.149}}, {"atom": "O146", "bonds_angstrom": {"Hf66": 2.081, "Hf68": 2.114, "Hf82": 2.175}, "bond_angles_degrees": [88.9, 102.4, 143.6]}], "end": [{"atom": "H199", "bonds_angstrom": {"O146": 0.975}}, {"atom": "Hf90", "bonds_angstrom": {"O140": 2.014, "O165": 2.04, "O123": 2.052, "O133": 2.127, "O158": 2.152, "O147": 2.24}}, {"atom": "Hf66", "bonds_angstrom": {"O119": 2.052, "O135": 2.072, "O154": 2.09, "O133": 2.097, "O184": 2.228, "O165": 2.295, "O146": 2.319}}, {"atom": "Hf68", "bonds_angstrom": {"O125": 1.999, "O177": 2.029, "O165": 2.07, "O103": 2.075, "O184": 2.16, "O146": 2.435}}, {"atom": "O146", "bonds_angstrom": {"H199": 0.975, "Hf82": 2.25, "Hf66": 2.319, "Hf68": 2.435}, "bond_angles_degrees": [83.3, 85.3, 105.4, 105.9, 110.1, 144.4]}]}, "near_atoms_in_r²SCAN_angstrom": {"start": {"H199": [0.55, 0.23, -0.24], "O146": [-1.26, -1.58, -0.9], "Hf66": [0.61, -1.23, -1.74], "Hf90": [0.65, 2.06, -1.11], "O165": [-1.33, 1.78, -1.1], "S3": [0.63, -0.55, 2.71], "Hf68": [-2.36, 0.12, -1.52], "O133": [1.57, 0.64, -2.34], "O184": [-0.94, -0.21, -3.09], "O154": [2.67, -1.43, -1.18], "O158": [2.67, 2.06, -0.42], "S31": [-2.54, -0.54, 2.71], "O135": [0.94, -3.24, -1.81], "O125": [-3.69, -0.76, -0.26], "Hf57": [3.56, 0.49, -1.36], "O103": [-3.18, -1.48, -2.66], "S16": [-0.94, -3.28, 2.66], "O119": [1.04, -1.41, -3.78], "Hf91": [0.64, 0.65, -4.31], "Hf82": [-3.07, -2.77, -1.08], "O177": [-3.17, 1.39, -2.98], "Hf61": [-1.74, 2.87, -3.22], "O136": [-1.66, -4.39, -0.61], "O147": [-1.36, 4.34, -1.7], "Hf87": [3.23, -3.41, -1.6], "Hf64": [-2.16, -1.59, -4.35], "Hf76": [0.2, -5.23, -1.16], "Hf55": [0.92, -3.48, -4.06], "Hf62": [-5.68, -0.47, -0.93], "O142": [-3.37, -4.24, -2.57], "O189": [-4.28, -4.42, -0.14], "Hf49": [-6.3, -4.07, -1.88]}, "top, those over 0.1 Å from the start": {"H199": [0.0, 0.0, 0.0], "O146": [-0.81, -0.84, -0.46], "Hf66": [0.74, -1.21, -1.78], "Hf90": [0.64, 2.16, -1.05], "O165": [-1.37, 1.88, -1.15], "S3": [0.66, -0.4, 2.62], "O154": [2.75, -1.44, -1.29], "O158": [2.65, 2.18, -0.44], "S31": [-2.5, -0.4, 2.67], "O135": [0.82, -3.21, -1.8], "Hf57": [3.55, 0.6, -1.36], "O103": [-2.89, -1.7, -2.41], "S16": [-0.9, -3.16, 2.6], "Hf82": [-3.44, -2.79, -0.82], "O136": [-1.91, -4.25, -0.66], "O147": [-1.44, 4.47, -1.71], "Hf87": [3.34, -3.42, -1.59], "Hf64": [-2.17, -1.69, -4.27], "Hf76": [0.11, -5.17, -1.17], "Hf62": [-5.75, -0.4, -0.83], "O142": [-4.0, -4.12, -2.34], "O189": [-4.59, -4.59, -0.03], "Hf49": [-6.2, -4.13, -1.88]}, "end, those over 0.1 Å from the start": {"H199": [-1.1, -1.78, 0.25], "O146": [-1.27, -1.92, -0.7], "Hf66": [0.62, -1.1, -1.77], "Hf90": [0.49, 2.24, -1.19], "O165": [-0.51, 0.54, -0.64], "O133": [1.5, 0.73, -2.29], "O154": [2.61, -1.31, -1.17], "O158": [2.52, 2.16, -0.47], "O135": [0.97, -3.14, -1.83], "Hf57": [3.52, 0.64, -1.38], "O103": [-3.06, -1.52, -2.56], "Hf82": [-3.31, -2.81, -1.01], "O177": [-3.16, 1.33, -2.9], "Hf61": [-1.82, 2.79, -3.48], "O136": [-1.36, -5.21, -0.38], "O147": [-1.55, 3.13, -1.45], "Hf87": [3.27, -3.28, -1.58], "Hf76": [0.43, -5.05, -1.11], "Hf62": [-5.77, -0.47, -0.77], "O142": [-2.99, -4.32, -2.35], "O189": [-4.01, -4.58, -0.07], "Hf49": [-6.38, -4.15, -1.89]}}, "run_times": ["r²SCAN relaxation in our DFT code (198 atoms): 98 s on 16 vCPUs (AMD EPYC).", "r²SCAN single point with a search for lower states in our DFT code, 5 runs (198 atoms): 454 to 3,423 s each on 16 vCPUs (AMD EPYC, Intel Xeon).", "sketches of the reaction's routes from a model of springs: 4 s on 2 vCPUs (AMD EPYC).", "searches for saddles and their ends with a learned potential, and not DFT (198 atoms): 30 s on one shared H100.", "r²SCAN single point in our DFT code, 4 runs (198 atoms): 60 to 203 s each on 16 vCPUs (AMD EPYC, Intel Xeon).", "r²SCAN relaxation of a reaction's end in our DFT code, 4 runs (198 atoms): 256 to 633 s each on 16 vCPUs (Intel Xeon, Intel Xeon 6975P-C).", "r²SCAN elastic band in our DFT code (198 atoms): 3,054 s on 16 vCPUs (AMD EPYC).", "HSE06 single point with a search for lower states in our DFT code, 2 runs (198 atoms): 1,496 to 8,110 s each on 32 vCPUs (AMD EPYC).", "HSE06 single point with a search for lower states in our DFT code, 3 runs (198 atoms): 57 to 203 s each on one H100.", "HISS single point with a search for lower states in our DFT code, 4 runs (198 atoms): 82 to 297 s each on one H100.", "HISS single point with a search for lower states in our DFT code (198 atoms): 2,350 s on 32 vCPUs (Intel Xeon).", "r²SCAN displacements of hydrogen in our DFT code, 3 runs (198 atoms): 194 to 324 s each on 16 vCPUs (AMD EPYC)."]}